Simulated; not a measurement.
{"formula": "Tl3Y2NpS6", "space_group": "C2/m", "property": "relaxed structure and formation energy", "method": {"name": "r²SCAN+rVV10", "program": "dft", "known_error": "On compounds of Pa to Cm in our tests, with or without rVV10, it missed over 50 measured formation enthalpies by 0.07 to 0.08 eV per atom and 147 volumes by 2.2% on average."}, "notes": ["A learned potential took the relaxation's first steps, and DFT finished it. No distortion of lower symmetry was looked for, except any that an order of spins or orbitals brings, so the crystal may be unstable against one.", "The values with spin–orbit coupling rest on a further run, with no atom moved and the spins started along c. All the others leave it out. With Pa to Cm we haven't tested the coupling's effect on the formation energy against measurement, and it can differ much between functionals and between programs.", "The hull is built from a list of measured and predicted phases of these elements, in the same method. Most of those were relaxed by a learned potential and then loosely by DFT, which in a few left the potential's cell as it was.", "In our tests the cohesive energies of 22 transition metals missed by 0.4 eV per atom on average, and a compound carries its elements' errors in proportion.", "In our tests the cohesive energies of Th to Cm missed by up to 1 eV per atom.", "Without spin–orbit coupling, which lowers free atoms of Tl, Pb, Bi and Po, the cohesive energy is too high.", "A label such as Tl1 counts that element's sites, in the structure's order.", "Our list of phases has no other structure of this formula, so none was compared.", "A partly filled 5f shell has several states in r²SCAN, and a calculation can end in one that is up to 0.1 eV per atom above the lowest, with another gap and another ranking of the magnetic orders.", "The moments on neptunium are the spins alone, without the orbital moment, which opposes the spin and is usually as large or larger. The real moments on neptunium, and their order, may be quite different, or they may vanish.", "Neptunium has no stable isotope, so this crystal is radioactive.", "With spin–orbit coupling a gap in r²SCAN+rVV10 is usually too narrow, so it needn't be nearer the real one than the gap without.", "r²SCAN+rVV10 can choose the wrong magnetic order, or give one to a crystal that really has none."], "values": {"formation_energy_eV_per_atom": -1.653, "energy_above_hull_meV_per_atom": 4, "cohesive_energy_eV_per_atom": 4.91, "band_gap_eV": 1.46, "gap_is_direct": false, "least_direct_gap_eV": 1.48, "density_g_per_cm3": 6.44, "volume_Å3_per_atom": 26.22, "magnetic_order": "antiferromagnetic", "kind_of_order_is_decided_in_this_method": true, "net_moment_μB_per_formula_unit": 0.0, "formation_energy_with_spin_orbit_eV_per_atom": -1.598, "band_gap_with_spin_orbit_eV": 1.16, "dimensions_of_bonding": 3, "is_polar": false, "nearest_neighbours_Å": {"Y–S": 2.75, "Np–S": 2.8, "Tl–S": 3.19}, "neighbours": {"Tl1": "6 S (2 at 3.19 and 4 at 3.23 Å) [TlS₆ octahedron, angles 77 to 103°]", "Tl2": "6 S (2 at 3.19 and 4 at 3.23 Å) [TlS₆ octahedron, angles 77 to 103°]", "Y": "6 S at 2.75 Å [YS₆ octahedron, angles 85 to 93°]", "Np": "6 S (2 at 2.80 and 4 at 2.81 Å) [NpS₆ octahedron, angles 86 to 94°]", "S1": "2 Y at 2.75 Å, 1 Np at 2.80 Å and 3 Tl (1 at 3.19 and 2 at 3.23 Å)", "S2": "2 Y at 2.75 Å, 1 Np at 2.81 Å and 3 Tl (1 at 3.19 and 2 at 3.23 Å)"}, "lowest_mixture_of_other_formulas": [{"formula": "TlYS2", "space_group": "R-3m", "share_of_atoms": 0.5, "formation_energy_eV_per_atom": -1.736, "structure_is_from": "the Materials Project"}, {"formula": "Tl3YS3", "space_group": "P2_1/m", "share_of_atoms": 0.292, "formation_energy_eV_per_atom": -1.178, "structure_is_from": "Alexandria"}, {"formula": "Np2S3", "space_group": "Pnma", "share_of_atoms": 0.208, "formation_energy_eV_per_atom": -2.137, "structure_is_from": "the Materials Project"}], "energy_above_that_mixture_meV_per_atom": 4}, "structure": {"cell": {"a": 6.995, "b": 12.112, "c": 7.785, "beta": 107.41}, "sites": [["Tl", "2a", 0, 0, 0], ["Tl", "4g", 0, 0.3343, 0], ["Y", "4h", 0, 0.1667, 0.5], ["Np", "2d", 0, 0.5, 0.5], ["S", "4i", 0.2272, 0, 0.7001], ["S", "8j", 0.2368, 0.3302, 0.7013]], "relaxed_in": "r²SCAN+rVV10", "before_relaxation": {"source": "a calculated one from the Alexandria database", "space_group": "C2/m", "cell": {"a": 7.025, "b": 12.167, "c": 7.871, "beta": 107.31}, "sites": [["Tl", "2a", 0, 0, 0], ["Tl", "4g", 0, 0.3333, 0], ["Y", "4h", 0, 0.1667, 0.5], ["Np", "2d", 0, 0.5, 0.5], ["S", "4i", 0.2308, 0, 0.6977], ["S", "8j", 0.2335, 0.3324, 0.6978]]}}, "notes_on_the_results": {"notes": ["Through its 6 S, each Tl shares edges with 6 Tl, 4 Y and 2 Np, and corners with 4 Y and 2 Np. Through its 6 S, Y shares edges with 6 Tl, 3 Y and 3 Np, and corners with 6 Tl. Through its 6 S, Np shares edges with 6 Tl and 6 Y, and corners with 6 Tl.", "The formation energy is relative to hcp Tl, hcp Y (ferromagnetic in r²SCAN+rVV10, unlike the real metal; the moments lower that metal by about 40 meV per Y atom), α-Np and orthorhombic S₈.", "Its gap is called direct or indirect in the zone of the magnetic cell, which is twice as large as the crystal's primitive cell and folds its bands. r²SCAN puts the filled 5f levels of neptunium too high and the empty ones too low, so the real gap may be much wider than r²SCAN's."]}, "run_times": {"relaxation_and_ground_state": ["The learned potential PET-OMat, first guess at the structure, which DFT may not use (12 atoms): 5 s on 4 vCPUs (AMD EPYC).", "r²SCAN+rVV10 single point, 6 runs (12 atoms, spin-polarised): from 99 s (30 k-points, light settings) to 2.6 min (36 k-points, light settings) on 4 vCPUs, summing to 12 min.", "r²SCAN+rVV10 single point, 5 runs (24 atoms, spin-polarised, light settings): from 18 s (15 k-points) to 46 s (18 k-points) on 16 vCPUs, summing to 3.0 min.", "r²SCAN+rVV10 relaxation, 5 runs (spin-polarised): from 2.2 min (12 atoms, 135 k-points, 5 steps) to 6.9 min (24 atoms, 90 k-points, 2 steps) on 16 vCPUs, summing to 22 min.", "r²SCAN+rVV10 single point with band energies, 3 runs (24 atoms, spin-polarised): from 1.7 min (12 k-points, bands at 13 k-points) to 4.7 min (90 k-points, bands at 94 k-points) on 16 vCPUs, summing to 8.5 min.", "r²SCAN+rVV10+SOC single point with band energies, 2 runs (24 atoms, 12 k-points): 43 min (bands at 13 k-points) and 2.4 h (with a search for the band edges over many further k-points) on 16 vCPUs (Intel Xeon).", "Together these used 59 vCPU-hours."]}}